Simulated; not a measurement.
{"formula": "BiFeO4", "space_group": "I4_1md", "property": "altermagnetism and spin splitting", "method": {"name": "r²SCAN+U (U = 2.5 eV on Fe)", "program": "dft", "known_error": "Its classing of a given order agreed with a second analysis for all 137 antiferromagnets in our tests, and r²SCAN overstated the largest splitting by 40% in the one metal that we set against photoemission (Yang et al., arXiv:2405.12575)."}, "notes": ["A mean splitting is over a k-mesh with points where symmetry allows no splitting, which in our tests made it typically 5% too low, and can hide most of a small one.", "The search can miss an order that alternates from cell to cell, which would be no altermagnet. In our tests on 166 altermagnets that such a search had put below all other sorts of order, a missed one cut that lead by over 25% in a quarter of them, and lay below the altermagnet in two.", "The remaining notes are on the crystal's structure and ground state.", "The ground state's two gaps alone don't show whether spin–orbit coupling has inverted the bands.", "In our tests on oxides, the gap in r²SCAN with a U missed measured ones by 0.5 eV on average, and was about as often too wide as too narrow.", "r²SCAN+U can choose the wrong magnetic order, or give one to a crystal that really has none."], "values": {"is_altermagnet": true, "largest_spin_moment_within_a_sphere_μB": 3.99, "wave_type": "d", "mean_splitting_in_the_top_1_eV_of_filled_states_eV": 0.09, "mean_splitting_in_the_bottom_1_eV_of_empty_states_eV": 0.016, "largest_splitting_in_those_filled_states_eV": 0.494, "is_clearly_below_other_sorts_of_order": true, "best_other_order_less_best_altermagnet_meV_per_magnetic_atom": 15}, "structure": {"cell": {"a": 6.758, "c": 6.381}, "sites": [["Bi", "4a", 0, 0, 0], ["Fe", "4a", 0, 0, 0.4835], ["O", "8b", 0, 0.3015, 0.5004], ["O", "8b", 0, 0.3111, 0.9858]], "relaxed_in": "r²SCAN+U (U = 2.5 eV on Fe)", "starting_structure": "a calculated one from the Open Quantum Materials Database"}, "ground_state": {"method": "r²SCAN+U", "program": "dft", "energy_above_hull_meV_per_atom": 43, "magnetic_order": "antiferromagnetic"}, "notes_on_the_results": {"notes": ["In the calculated order, spins are opposed in all of the Fe–Fe pairs at 3.74 Å. The real crystal's pattern can be another.", "It is an altermagnet, of d-wave type. No translation or inversion takes one spin's atoms to the other's, but a fourfold screw rotation does. So the two spins' bands are split, with a sign that changes across two surfaces through Γ. Of the orders that were searched, the best that isn't an altermagnet lies 15 meV per Fe higher. That compares the best order of each sort on the structure and k-points of the search's rougher runs, and so leaves out what each gains by relaxing.", "The splittings leave out spin–orbit coupling, and are between each band and the same band of the other spin at its k-point. The largest splitting found in the top 1 eV of the filled states is 0.49 eV, between −0.61 and −0.12 eV from the valence top, at the zone-boundary point k = (0.5, 0, 0.5). Bands are paired in order of energy, which understates a splitting where they cross. Here k is in the reciprocal axes of the conventional cell."]}}